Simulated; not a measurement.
{"formula": "Ca2GaSn2", "space_group": "C2/m", "property": "optical response and colour of a metal", "method": {"name": "r²SCAN", "program": "dft", "known_error": "In our tests on 21 metals, its reflectance near 633 nm missed the measured one by 4 percentage points in the median, but by 19 to 28 in copper, TiN and AuAl₂, and in an earlier test by 38 in VN."}, "notes": ["The spectrum is that of independent particles, without local fields or spin–orbit coupling. The free electrons' damping isn't calculated, but taken as 0.1 eV. The transitions between bands are smeared by 0.1 eV, and their lifetimes, which would smooth peaks and dips, are left out.", "A reflectance is a flat surface's at normal incidence, and the colour is that of its mirror reflection in daylight. They and ε are means over polarisations. The film is free-standing and has that mean ε, and the sunlight is AM1.5G. The sphere is far smaller than the wavelength, and a value for a range is a mean over photon energy.", "The lowest plasmon is taken as the first energy at which ε₁ rises through zero with an ε₂ under 2, or under 5 if that zero is sharp. The strongest peak of energy loss can lie far higher. Over 8 eV ε₁ often grazes zero, so the plasmon can be many eV wide, and another zero could have counted. Its energy hasn't been tested against measurement."], "values": {"unscreened_plasma_energy_of_free_electrons_eV": 2.39, "least_unscreened_plasma_energy_over_polarisations_eV": 2.32, "polarisation_of_plasmon_and_onset": "none, as they are those of the mean ε", "lowest_plasmon_eV": 12.61, "interband_onset_eV": null, "reflectance_percent": {"450 nm": 59, "550 nm": 50, "633 nm": 52, "650 nm": 52}, "permittivity_at_633_nm": {"ε1": 4.8, "ε2": 22}, "interband_ε2": {"0.5 eV": 45, "0.75 eV": 27, "1 eV": 28, "1.25 eV": 20, "1.5 eV": 20, "2 eV": 21, "3 eV": 15, "5 eV": 5.9}, "colour_CIELAB": {"L*": 77, "a*": 3, "b*": -7, "C*": 7}, "sunlight_absorbed_by_an_opaque_piece_percent": 47, "daylight_through_a_10_nm_film_percent": 21, "width_of_hyperbolic_range_eV": 0.0, "absorption_of_a_small_sphere_in_water_um2_per_um3": {"400 to 700 nm": 12, "700 to 1350 nm": 5.3}, "mean_interband_ε2_from_800_to_2500_nm": 26}, "structure": {"cell": {"a": 11.647, "b": 4.662, "c": 11.015, "beta": 115.47}, "sites": [["Ca", "4i", 0.005, 0, 0.1727], ["Ca", "4i", 0.1768, 0, 0.6083], ["Ga", "4i", 0.3097, 0, 0.161], ["Sn", "4i", 0.3429, 0, 0.9248], ["Sn", "4i", 0.459, 0, 0.61]], "relaxed_in": "r²SCAN", "starting_structure": "a calculated one from the Alexandria database"}, "ground_state": {"method": "r²SCAN", "program": "dft", "energy_above_hull_meV_per_atom": 65, "magnetic_order": "none"}, "notes_on_the_results": {"notes": ["The free electrons' plasma energy is 2.39 eV (2.5 nearly perpendicular to the bc plane, 2.4 at 3° from c and 2.3 along b). The mean ε₁ first rises through zero at 0.66 eV, but with an ε₂ of 34 that is too damped to count as a plasmon. The lowest zero that is sharp, or has little loss, is the plasmon at 12.61 eV.", "The mean ε₂ of the transitions between bands is already over 1 at 0.3 eV, the lowest energy that is looked at, so no onset is given. A clear window, in which it stays under 1 just above the plasmon, is looked for only where the plasmon lies under 5 eV.", "At 633 nm, by axis, ε is −0.36 + 25i perpendicular to the ab plane, 5.8 + 17i along b and 8.9 + 23i along a. Depending on the polarisation, the reflectance runs from 47 to 57%, a contrast of 10 points.", "The absorption of a small sphere of it in water has no strong, clear peak between 0.5 and 5 eV, but rises to 89 μm² per μm³ by 5 eV. The sphere's plasmon needs ε₁ near −3.5 and a small ε₂.", "From 0.45 eV to 0.99 eV, ε₁ is negative for one polarisation and positive for another, and that is the widest of several such stretches. But to count as hyperbolic it has to be larger in size than ε₂ in both, and no such range is 0.05 eV wide. Within that stretch it comes nearest at 0.68 eV, where ε is −16 + 36i along b and 18 + 30i nearly perpendicular to the ab plane."]}, "run_times": {"this_property": ["r²SCAN single point with independent-particle optics (10 atoms, 240 k-points, 120-point k-mesh for the optics, 156 bands, k·p interpolation between the k-points): 50 s on 16 vCPUs (AMD EPYC)."]}}